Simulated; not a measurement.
{"formula": "GaAl2Sb3", "space_group": "Cc", "property": "point defect", "of": {"defect": "Sb vacancy", "site": ["Sb", "4a", 0.1244, 0.0826, 0.3736]}, "method": {"name": "r²SCAN+rVV10 supercell at one k-point, searched from several starting structures in PBEsol, corrected for its size, and set against HSE06's band edges", "program": "VASP 6.6.1, with our DFT code for the band edges and the permittivity, and pydefect 0.10.1 for the correction", "known_error": "Seven anion vacancies' levels were 0.6 eV from measured ones on average; formation energies were 0.5 eV off for Schottky and Frenkel pairs, nearly all in halides, and a like calculation of neutral oxygen vacancies was 0.8 eV off."}, "notes": ["Charges from +3 to −3 were calculated, in a supercell of 48 atoms whose images lie 11.5 Å apart. There, at one mean-value k-point, away from Γ, VASP relaxed 24 defect structures with PBEsol, and then, with r²SCAN+rVV10, the best at each charge that the defect held. A relaxation stops, often at its first step in the second functional, once it is predicted to gain under 4 meV more in the first or 8 meV in the second, and that gain is counted. One that runs out of steps may have up to 50 meV left. The size correction (after Kumagai and Oba) uses a static permittivity of 12.7 to 12.8 by axis. Of three sites it is on the one that is lowest at a charge of +3, by 0.15 and 0.16 eV in PBEsol. Its other charges were started only there, and on another site its levels may differ.", "The remaining notes are on the crystal's structure and ground state.", "The gap in r²SCAN+rVV10 is typically 20 to 30% too narrow, by our tests.", "With spin–orbit coupling a gap in r²SCAN+rVV10 is usually too narrow, so it needn't be nearer the real one than the gap without."], "caution": "Some of these results are doubtful; see the notes after them.", "values": {"host_band_gap_eV": 1.58, "stable_charges": [1, -1, -3], "further_charges_may_be_stable": true, "transition_levels": [{"charges": "+1/-1", "above_valence_band_eV": 0.38, "below_conduction_band_eV": 1.21}, {"charges": "-1/-3", "above_valence_band_eV": 0.92, "below_conduction_band_eV": 0.67}], "formation_energy_with_fermi_level_at_valence_band_top_eV": {"+3": 3.11, "+2": 3.05, "+1": 2.65, "0": 3.04, "-1": 3.4, "-2": 4.54, "-3": 5.24}, "formation_energy_with_fermi_level_in_mid_gap_eV": 2.61, "growth_for_these_energies": {"favours_the_defect": "most", "chemical_potentials_from_elements_at_0_K_eV": {"Sb": -0.41}, "in_equilibrium_with": ["elemental Ga", "solid AlSb from the Materials Project"]}, "opposite_growth": {"chemical_potentials_from_elements_at_0_K_eV": {"Sb": 0.0}, "in_equilibrium_with": ["elemental Sb"], "adds_to_formation_energy_eV": 0.41}, "capture_of_a_carrier": {"charge_before": -2, "captures": "electron", "zero_phonon_line_eV": 0.88, "relaxation_energy_eV": 0.3, "mean_phonon_energy_meV": 18, "huang_rhys_factor": 16.6, "classical_barrier_to_nonradiative_capture_eV": 0.27, "emission_peak_if_radiative_eV": 0.57, "emission_width_at_300_K_eV": 0.3}}, "structure": {"cell": {"a": 7.518, "b": 13.024, "c": 7.519, "beta": 109.38}, "sites": [["Ga", "4a", 0, 0.0828, 0], ["Al", "4a", -0.0003, 0.2496, 0.5], ["Al", "4a", 0.0005, 0.4165, 1.0003], ["Sb", "4a", 0.1244, 0.0826, 0.3736], ["Sb", "4a", 0.1244, 0.2489, 0.8752], ["Sb", "4a", 0.1266, 0.4166, 0.3756]], "relaxed_in": "r²SCAN+rVV10", "starting_structure": "a calculated one from the Alexandria database"}, "ground_state": {"method": "r²SCAN+rVV10", "program": "our DFT code", "energy_above_hull_meV_per_atom": 3, "magnetic_order": "none"}, "notes_on_the_results": {"notes": ["Aligned by the mean electrostatic potential, HSE06's valence-band top lies 0.18 eV below r²SCAN+rVV10's, and its conduction-band bottom 0.15 eV above r²SCAN+rVV10's, whose gap is 1.25 eV with the supercell's settings. These values leave out spin–orbit coupling, which narrows the ground state's gap by 0.21 eV. Unless it is said below, a deep level stays put while those edges move, so its depth changes by that edge's shift.", "The level (+1/−1) takes more than one electron at once, but there the charge 0 lies 0.02 eV higher, so near that a negative U isn't shown. The level (−1/−3) takes more than one electron at once (negative U), and there the charge −2 lies 0.21 eV higher.", "At a charge of +1, its 2 nearest Ga (at first 2.65 Å away) move by 0.2 to 0.5 Å outwards, and its 2 nearest Al (at first 2.67 Å away) move about 0.6 Å inwards. At a charge of −1, one Al atom nearby moves 1.1 Å towards the site, and then has 1 Ga at 2.78 Å, 1 Al at 2.80 Å and 3 Sb at 2.87 to 3.01 Å, while one other Al atom moves 0.6 Å towards the site. At a charge of −3, one Al atom nearby moves 2.1 Å, into the empty site, and then has 2 Ga at 2.55 Å and 1 Al at 2.61 Å.", "At a charge of +3 it or the atoms near it can rearrange, but the best such structure that was found misses being stable by 0.47 eV where it comes nearest: its 2 nearest Ga (at first 2.65 Å away) move about 0.55 Å outwards, and its 2 nearest Al (at first 2.67 Å away) move about 0.5 Å outwards.", "These energies put the crystal 3 meV per atom above its competing phases of other formulas, which is within the functional's error, so it is taken as level with them, which narrows the chemical potentials' range or fixes them.", "At a charge of −2 the defect can capture an electron from the conduction-band bottom, which frees 0.88 eV. The atoms then move, by 4.3 amu^½ Å in mass-weighted distance, and give 0.30 eV to phonons, so the emission peaks at 0.57 eV. Of that relaxation, 0.06 eV is the correction for the cell's size, mostly for the ions' polarisation beyond it. The motion and its forces are only those within the cell. By the forces that set off that motion, the phonons' mean energy is 18 meV, and so the Huang–Rhys factor is 17. That makes the band 0.18 eV wide at half its height in the cold, and 0.30 eV at 300 K. The two states' parabolas cross 0.27 eV up, which is the classical barrier to capture without light. Any error in HSE06's gap passes into these energies. This capture is at the level (−2/−3), 0.71 eV above the valence-band top and 0.88 eV below the conduction-band bottom. That isn't among the levels above, since the state at a charge of −2 misses being stable by 0.21 eV where it comes nearest. In that state, with one unpaired electron, one Al atom nearby moves 1.6 Å towards the site, and then has 2 Ga at 2.66 to 2.80 Å, 1 Al at 2.72 Å and 3 Sb at 3.11 to 3.20 Å. Stiff modes rule the phonons' mean energy, so the Huang–Rhys factor is a lower bound. In our tests in GaN, this method's emission peaks were 0.15 to 0.9 eV too low.", "The size correction reaches 1.8 eV, so the energy at a charge of −3 is less sure. At a charge of −3 it has in effect become Al on Sb's site beside a vacancy of Al. No barrier to that change was calculated, so a plain vacancy may persist, with other levels. Only the nearest neighbours are listed, so longer bonds may be left out."]}, "run_times": {"this_property": ["Our DFT code, r²SCAN single point, 2 runs (12 atoms): 10 s (3×3×3 k-mesh) and 43 s (5×5×5 k-mesh) on 4 vCPUs.", "Our DFT code, r²SCAN single point with band energies (12 atoms, 3×3×3 k-mesh, bands at 76 k-points): 12 s on 16 vCPUs (Intel Xeon).", "Our DFT code, r²SCAN single point with band energies, 4 runs (12 atoms): from 11 s (3×3×3 k-mesh, bands at 9 k-points) to 20 s (4×4×4 k-mesh, bands at 4 k-points) on 4 vCPUs (AMD EPYC), summing to 67 s.", "Our DFT code, HSE06 single point with band energies (12 atoms, 36 k-points, bands at 2 k-points): 2.2 min on 16 vCPUs (AMD EPYC).", "Our DFT code, r²SCAN DFPT Γ-point phonons, permittivity and Born charges with their ground state (12 atoms, 4×4×4 k-mesh, 6×6×6 k-mesh for the density and further k-points of its own for the field's response): 4.3 min on 16 vCPUs (AMD EPYC).", "pydefect, finite-size charge corrections, 29 runs: 2 to 4 s each on 4 vCPUs, summing to 69 s.", "Its runs, timed or not, include those on the perfect crystal, and any on an element, but not those behind its hull of competing phases."]}}